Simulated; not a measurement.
{"formula": "MgAm2(BO3)2", "space_group": "C2/m", "property": "magnetic ground state among collinear orders", "method": {"name": "r²SCAN", "program": "dft", "known_error": "On compounds of Ce, Yb and the actinides in our tests, it told rightly whether a magnet has a net moment or is an antiferromagnet in 29 of 41, and gave moments to 30 of 43 that have no magnetic order."}, "notes": ["The moments are spins alone, and a site's is that within a sphere whose radius is about 0.4 of its atom's shortest bond.", "The values with spin–orbit coupling rest on a further run, with no atom moved and the spins started along c. All the others leave it out.", "Nearly all the compounds of Am from which the hull is built are copies of like elements' compounds, so a missing competing phase is likelier than usual.", "A partly filled 5f shell has several states in r²SCAN, and a calculation can end in one that is up to 0.1 eV per atom above the lowest, with another gap and another ranking of the magnetic orders. In our tests against measurement, r²SCAN bound trivalent americium too weakly, by about 0.8 eV for each Am atom, and tetravalent by 0.4. So it can make americium divalent where it really isn't.", "The moments on americium are the spins alone, without the orbital moment. In trivalent americium, the usual kind, the orbital moment cancels the spin, so americium may really have no moment.", "r²SCAN puts the filled 5f levels of americium too high and the empty ones too low, so the real gap may be much wider than r²SCAN's, as it was by 1.5 to 2 eV in our tests of three dioxides.", "The ground state's two gaps alone don't show whether spin–orbit coupling has inverted the bands.", "With spin–orbit coupling a gap in r²SCAN is usually too narrow, unless the bands are inverted, so it needn't be nearer the real one than the gap without."], "caution": "Some of these results are doubtful; see the notes after them.", "values": {"magnetic_order": "ferromagnetic", "kind_of_order_is_decided_in_this_method": true, "net_moment_μB_per_formula_unit": 14.0, "magnetisation_T": 1.3, "site_moments_μB": {"Am": 6.33}, "with_spin_orbit": {"sizes_of_spin_moments_μB": {"Am": 6.15}, "net_spin_moment_μB_per_formula_unit": 13.73}, "without_it_on_the_same_k_points": {"sizes_of_spin_moments_μB": {"Am": 6.33}, "net_spin_moment_μB_per_formula_unit": 14.0}, "list_of_orders": [{"order": "parallel spins", "energy_meV_per_magnetic_atom": 0}, {"order": "spins opposed in none of the Am–Am pairs at 3.65 Å, all at 4.50 Å, all at 4.87 Å, none at 5.15 Å and none at 5.23 Å", "energy_meV_per_magnetic_atom": 4.1}, {"order": "spins opposed in 1/4 of the Am–Am pairs at 3.65 Å, 1/4 at 4.50 Å, none at 4.87 Å, half at 5.15 Å and 1/4 at 5.23 Å", "energy_meV_per_magnetic_atom": 7.2}, {"order": "spins opposed in half of the Am–Am pairs at 3.65 Å, half at 4.50 Å, all at 4.87 Å, all at 5.15 Å and half at 5.23 Å", "energy_meV_per_magnetic_atom": 12.8}]}, "structure": {"cell": {"a": 9.114, "b": 5.153, "c": 6.125, "beta": 118.88}, "sites": [["Mg", "2a", 0, 0, 0], ["Am", "4i", 0.208, 0, 0.6738], ["B", "4i", 0.4342, 0, 0.2287], ["O", "4i", 0.267, 0, 0.1612], ["O", "8j", 0.0214, 0.269, 0.2642]], "relaxed_in": "r²SCAN", "starting_structure": "a guess, made by putting other elements into another crystal's structure, with its cell estimated from like compounds, by learned potentials and a fit to DFT's volumes"}, "ground_state": {"method": "r²SCAN", "program": "dft", "energy_above_hull_meV_per_atom": 31}, "notes_on_the_results": {"notes": ["By their coarse meshes of k-points, the list's energies can be several meV off.", "The pairs that O bridges at over 140° are Am–O–Am at 5.15 Å (141°) and 5.23 Å (165°).", "This is the lowest state found from 13 collinear starts. The list's distances and energies, per Am, are from rougher runs with fewer k-points, on the structure relaxed from parallel spins. With the full k-points, and relaxed only where that promised a gain, the best other state lies 4.1 meV per Am higher. The list leaves out further states, from +14.1 up."]}}